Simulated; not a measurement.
{"material": "amorphous SiO₂/largely crystalline HfO₂ with an oxide layer of 75% Ba and 25% Rb", "family": "dipole layers between amorphous silica and largely crystalline hafnia", "design": {"dopant": "Ba", "codopant": "Rb", "share": 25}, "added_cations_1e14_per_cm2": {"Ba": 5.44, "Rb": 1.81}, "method": "Learned potentials made this structure. NEP89 quenched the two films, and PET-MAD relaxed them, and then, with every mass set to 25 u, melted the middle of the stack at 5000 K, held it at 3200 K for 4.5 ps, cooled it to 1400 K in 9 ps and then to 100 K, and relaxed it. r²SCAN at 500 eV (PAW, Γ point, dipole correction) then relaxed it for up to 12 steps, towards 0.12 eV/Å. Atoms tagged 0 stayed where the potentials put them, and those tagged 2 moved as one body. The undoped stacks' and crystalline oxides' values were calculated beforehand in the DFT code, with the same PAW files. A threshold shift is the vacuum step of a blank, which is the same stack with a layer of HfO₂, less this stack's.", "check_against_measurements": "This method missed its check: for six elements, differences between mean shifts were 0.32 V off, where 0.25 was allowed and predicting no change gives 0.44. That supports a large change's direction, and not its size. The other quantities are unchecked. No measured shift was compared for Ba. No measured shift was compared for Rb.", "limits": "There is no silicon channel, gate metal or fixed charge, and the layer was put at the interface by hand. The potentials have no explicit long-range electrostatics. PET-MAD's energies favour large dipoles more than r²SCAN's do, so it probably exaggerates differences between layers. The slab's free faces can set its gap. The melt's height is fixed by an assumed volume for each oxide, which the added thickness mostly repeats.", "note": "This is one small glass. Its step scatters from glass to glass by 0.6 to 1.2 V, depending on the layer, so only the mean of many is a prediction. A state's shares are as the DFT code divides it among the atoms, and another division would give other shares.", "zero_of_the_shifts": "The blank only adds HfO₂ to HfO₂, which should shift nothing, yet its vacuum step lies 0.26 ± 0.05 V from that of the stack with no layer, for an unknown cause. So the zero of these shifts is unsure by about that much, and those from the blank were mostly more negative than the measured ones.", "threshold_shift_of_all_cells_V": {"mean": -1.419, "standard_error": 0.091, "cells": 123, "mean_from_the_stack_with_no_layer": -1.155}, "r2SCAN": {"vacuum_step_hafnia_less_silica_eV": -0.685, "slab_gap_eV": 3.357, "highest_filled_state_shares": {"O": 0.94, "Si": 0.05, "Hf": 0.0, "Rb": 0.01, "Ba": 0.0}, "lowest_empty_state_shares": {"O": 0.54, "Si": 0.04, "Hf": 0.16, "Rb": 0.03, "Ba": 0.23}, "threshold_shift_V": -1.005, "largest_force_left_eV_per_angstrom": 0.106, "dopants": {"Ba": {"effective_coordination_number": 5.75, "oxygen_bond_angstrom": 2.716, "share_of_its_oxygens_on_Si": 0.48, "share_of_its_oxygens_on_Hf": 0.59}, "Rb": {"effective_coordination_number": 8.63, "oxygen_bond_angstrom": 3.119, "share_of_its_oxygens_on_Si": 0.83, "share_of_its_oxygens_on_Hf": 0.33}}, "Si_O_Si_bridges": 42, "oxygens_on_one_Si": 12, "O_O_bonds": 0}, "structure_from_the_learned_potentials": {"cell_angstrom": [10.5, 10.5, 30.0], "elements": "O O O O O O O O O Si O O Si Si O Si Si Si O O O O O O O Si O O O O O Si O O O O O O O O O O Si Si Si O Si O O O Si O O O Si Si O O Si Si Si O Si O Si Si O O Si O Si Si O Hf O O O O O O O Hf Hf O O O Hf Hf O Hf O O O Hf Hf O Hf O O O Hf O O O O O O Hf O O O O Hf O O Hf O Hf Hf O O O O Hf O Hf O O O O O Hf O Hf Hf O Hf Hf O Hf O Hf O O Rb Ba O O O Ba O Ba Ba O Rb O Ba O Ba", "tags": "100100010010101110101101110110001101111000110010000000101110111110110000222121121221112121122211111112121211212221111122122112111222221221222122111111111111111", "positions_angstrom": [[2.29, 2.263, 10.604], [7.977, 2.748, 7.096], [0.426, 9.484, 7.678], [5.06, 6.962, 12.577], [2.584, 2.646, 5.968], [4.185, 0.449, 6.43], [9.515, 9.741, 5.492], [1.634, 5.761, 10.163], [2.039, 4.202, 7.995], [7.746, 1.691, 8.292], [1.072, 10.4, 10.998], [6.371, 1.012, 7.835], [3.259, 1.767, 9.409], [0.568, 9.525, 6.052], [8.096, 2.852, 12.504], [5.116, 4.462, 9.63], [1.414, 5.999, 11.771], [9.56, 9.828, 8.466], [8.371, 0.38, 11.788], [1.297, 8.131, 5.554], [8.471, 6.254, 10.304], [4.26, 0.586, 9.962], [8.597, 4.931, 5.855], [8.333, 8.276, 12.077], [7.648, 2.134, 9.87], [2.09, 3.117, 17.165], [0.085, 3.268, 6.467], [7.532, 5.898, 12.689], [5.32, 4.69, 11.278], [8.351, 9.051, 7.711], [9.152, 0.88, 8.296], [5.559, 10.349, 7.088], [4.896, 8.816, 15.84], [10.272, 6.389, 12.166], [2.138, 6.81, 7.73], [6.575, 9.592, 10.499], [9.31, 9.256, 9.949], [3.779, 9.085, 13.438], [4.85, 0.703, 14.712], [9.245, 4.48, 8.438], [2.243, 1.184, 8.121], [7.773, 6.522, 7.806], [8.692, 6.684, 11.821], [3.847, 7.988, 12.223], [9.147, 3.828, 6.93], [1.614, 5.299, 5.672], [4.028, 9.836, 14.907], [8.038, 7.598, 5.469], [1.598, 0.23, 5.719], [6.657, 4.666, 9.065], [1.607, 3.85, 6.476], [4.051, 5.562, 8.988], [10.165, 6.702, 6.835], [6.602, 9.758, 5.948], [8.544, 1.992, 11.259], [1.216, 6.734, 6.395], [1.252, 1.759, 12.969], [5.542, 4.794, 13.988], [5.043, 9.669, 9.887], [2.69, 1.112, 6.552], [5.869, 5.528, 12.613], [2.365, 7.296, 12.185], [8.118, 9.494, 10.985], [4.187, 8.626, 10.782], [1.043, 1.41, 11.377], [8.066, 5.465, 8.986], [4.389, 3.022, 9.278], [10.13, 2.22, 10.955], [8.619, 6.443, 6.433], [5.19, 9.317, 8.32], [2.451, 5.576, 8.743], [8.099, 9.102, 6.099], [5.515, 3.933, 22.714], [4.046, 7.434, 24.101], [2.75, 2.187, 24.476], [1.442, 4.515, 17.859], [5.192, 9.184, 24.527], [10.321, 3.881, 19.762], [9.896, 0.25, 18.429], [8.045, 3.935, 22.524], [7.85, 8.342, 18.612], [6.632, 5.684, 23.005], [1.381, 2.187, 23.001], [1.559, 2.093, 20.875], [0.908, 1.95, 16.83], [3.572, 7.681, 19.585], [1.382, 9.186, 22.999], [1.559, 7.552, 19.798], [10.443, 2.184, 24.528], [0.442, 0.418, 20.245], [7.654, 8.409, 16.107], [2.751, 9.188, 24.474], [2.749, 5.69, 24.475], [4.045, 0.434, 24.104], [9.89, 5.093, 18.164], [1.991, 0.196, 18.907], [2.1, 3.862, 20.021], [7.877, 2.074, 18.666], [8.043, 4.766, 18.86], [6.714, 6.168, 20.776], [6.173, 8.632, 17.406], [2.795, 7.436, 22.517], [9.947, 6.939, 19.399], [5.19, 5.683, 24.526], [7.787, 1.515, 15.921], [8.0, 5.686, 24.48], [6.766, 2.06, 20.893], [1.275, 10.329, 17.12], [0.265, 3.936, 22.715], [6.733, 9.204, 20.883], [0.266, 7.436, 22.714], [10.444, 9.185, 24.527], [9.296, 7.435, 24.107], [3.996, 4.668, 19.796], [9.36, 1.647, 20.682], [8.383, 3.393, 20.306], [5.623, 6.713, 17.846], [9.46, 8.32, 17.325], [4.044, 3.933, 24.105], [8.046, 0.435, 22.522], [1.416, 9.174, 20.899], [8.002, 2.187, 24.481], [8.047, 7.434, 22.522], [9.182, 1.837, 17.177], [1.575, 5.751, 20.72], [6.633, 2.186, 23.006], [10.101, 9.784, 16.071], [9.309, 9.476, 20.626], [9.614, 6.501, 16.644], [2.795, 0.436, 22.518], [5.517, 0.436, 22.714], [9.298, 0.434, 24.105], [0.267, 0.435, 22.71], [1.381, 5.687, 23.001], [5.005, 6.274, 19.701], [5.192, 2.184, 24.531], [6.633, 9.185, 23.004], [7.781, 0.394, 20.183], [5.519, 7.434, 22.713], [9.295, 3.935, 24.108], [8.001, 9.188, 24.479], [8.311, 7.722, 20.47], [2.793, 3.936, 22.52], [10.443, 5.686, 24.529], [3.084, 6.276, 15.76], [4.081, 10.314, 20.375], [1.768, 4.802, 12.745], [1.049, 8.344, 17.899], [3.001, 3.398, 15.885], [5.431, 2.055, 17.235], [2.602, 10.042, 15.655], [7.278, 5.553, 15.892], [3.596, 2.862, 13.305], [6.002, 10.356, 18.422], [0.698, 9.347, 13.374], [2.951, 2.65, 18.469], [7.353, 10.332, 14.254], [9.362, 3.78, 16.678], [10.203, 3.548, 13.756]]}, "structure_after_r2SCAN": {"cell_angstrom": [10.5, 10.5, 30.0], "elements": "O O O O O O O O O Si O O Si Si O Si Si Si O O O O O O O Si O O O O O Si O O O O O O O O O O Si Si Si O Si O O O Si O O O Si Si O O Si Si Si O Si O Si Si O O Si O Si Si O Hf O O O O O O O Hf Hf O O O Hf Hf O Hf O O O Hf Hf O Hf O O O Hf O O O O O O Hf O O O O Hf O O Hf O Hf Hf O O O O Hf O Hf O O O O O Hf O Hf Hf O Hf Hf O Hf O Hf O O Rb Ba O O O Ba O Ba Ba O Rb O Ba O Ba", "tags": "100100010010101110101101110110001101111000110010000000101110111110110000222121121221112121122211111112121211212221111122122112111222221221222122111111111111111", "positions_angstrom": [[2.237, 2.341, 10.514], [7.977, 2.748, 7.096], [0.426, 9.484, 7.678], [4.996, 6.97, 12.437], [2.584, 2.646, 5.968], [4.185, 0.449, 6.43], [9.515, 9.741, 5.492], [1.586, 5.723, 10.131], [2.039, 4.202, 7.995], [7.746, 1.691, 8.292], [0.863, 10.548, 10.523], [6.371, 1.012, 7.835], [3.236, 1.776, 9.379], [0.568, 9.525, 6.052], [7.973, 2.872, 12.466], [5.11, 4.439, 9.578], [1.318, 5.948, 11.731], [9.56, 9.828, 8.466], [8.358, 0.385, 11.718], [1.297, 8.131, 5.554], [8.428, 6.261, 10.298], [4.196, 0.58, 9.988], [8.597, 4.931, 5.855], [8.243, 8.267, 12.049], [7.578, 2.138, 9.848], [1.797, 2.852, 16.82], [0.085, 3.268, 6.467], [7.416, 5.883, 12.646], [5.257, 4.646, 11.211], [8.351, 9.051, 7.711], [9.152, 0.88, 8.296], [5.559, 10.349, 7.088], [4.621, 8.77, 15.541], [10.198, 6.396, 12.133], [2.138, 6.81, 7.73], [6.46, 9.598, 10.577], [9.207, 9.176, 9.912], [3.692, 9.159, 13.118], [4.56, 0.698, 14.541], [9.245, 4.48, 8.438], [2.243, 1.184, 8.121], [7.773, 6.522, 7.806], [8.607, 6.671, 11.821], [3.753, 7.941, 12.05], [9.147, 3.828, 6.93], [1.614, 5.299, 5.672], [3.764, 9.812, 14.635], [8.038, 7.598, 5.469], [1.598, 0.23, 5.719], [6.657, 4.666, 9.065], [1.607, 3.85, 6.476], [4.051, 5.562, 8.988], [10.165, 6.702, 6.835], [6.602, 9.758, 5.948], [8.46, 2.021, 11.238], [1.216, 6.734, 6.395], [1.184, 1.599, 12.764], [5.317, 4.762, 13.844], [4.967, 9.657, 9.869], [2.69, 1.112, 6.552], [5.759, 5.515, 12.52], [2.287, 7.238, 12.123], [8.044, 9.492, 10.946], [4.059, 8.53, 10.583], [0.926, 1.47, 11.16], [8.066, 5.465, 8.986], [4.389, 2.999, 9.211], [10.028, 2.362, 10.917], [8.619, 6.443, 6.433], [5.19, 9.317, 8.32], [2.451, 5.576, 8.743], [8.099, 9.102, 6.099], [5.083, 3.638, 22.253], [3.613, 7.139, 23.64], [2.318, 1.892, 24.015], [1.136, 4.229, 17.53], [4.76, 8.888, 24.066], [9.945, 3.618, 19.394], [9.508, -0.035, 17.963], [7.612, 3.64, 22.063], [7.54, 8.053, 18.197], [6.2, 5.388, 22.544], [0.949, 1.892, 22.54], [1.159, 1.805, 20.429], [0.604, 1.719, 16.436], [3.228, 7.524, 19.187], [0.95, 8.89, 22.538], [1.239, 7.309, 19.373], [10.011, 1.888, 24.067], [0.005, 0.142, 19.812], [7.307, 8.102, 15.744], [2.318, 8.893, 24.013], [2.316, 5.395, 24.014], [3.613, 0.139, 23.643], [9.61, 4.863, 17.818], [1.571, -0.048, 18.485], [1.752, 3.6, 19.656], [7.515, 1.893, 18.222], [7.731, 4.573, 18.43], [6.346, 5.839, 20.349], [5.862, 8.389, 17.079], [2.363, 7.14, 22.056], [9.632, 6.713, 18.982], [4.758, 5.388, 24.066], [7.488, 1.297, 15.525], [7.567, 5.392, 24.019], [6.328, 1.774, 20.424], [0.913, 10.074, 16.695], [-0.167, 3.641, 22.254], [6.324, 8.872, 20.423], [-0.166, 7.141, 22.253], [10.011, 8.89, 24.066], [8.864, 7.14, 23.646], [3.628, 4.473, 19.403], [8.933, 1.374, 20.216], [7.997, 3.137, 19.871], [5.244, 6.499, 17.49], [9.144, 8.058, 16.896], [3.612, 3.638, 23.644], [7.613, 0.14, 22.061], [0.991, 8.903, 20.449], [7.569, 1.892, 24.02], [7.614, 7.139, 22.061], [8.852, 1.618, 16.791], [1.19, 5.484, 20.279], [6.2, 1.891, 22.546], [9.782, 9.49, 15.605], [8.892, 9.216, 20.189], [9.367, 6.24, 16.244], [2.363, 0.141, 22.057], [5.085, 0.141, 22.254], [8.866, 0.139, 23.644], [-0.166, 0.14, 22.25], [0.948, 5.392, 22.54], [4.618, 6.083, 19.346], [4.76, 1.889, 24.07], [6.201, 8.89, 22.543], [7.33, 0.105, 19.725], [5.087, 7.139, 22.252], [8.863, 3.64, 23.647], [7.569, 8.893, 24.018], [7.959, 7.437, 20.046], [2.36, 3.641, 22.059], [10.01, 5.391, 24.068], [2.754, 6.118, 15.435], [3.661, 10.258, 19.883], [1.656, 4.758, 12.711], [0.748, 8.091, 17.464], [2.684, 3.209, 15.546], [5.154, 1.907, 16.88], [2.288, 9.886, 15.272], [7.011, 5.255, 15.698], [3.506, 2.788, 13.064], [5.792, 10.152, 18.084], [0.528, 9.342, 12.937], [2.665, 2.363, 18.111], [6.99, 10.02, 13.998], [9.091, 3.553, 16.319], [10.172, 3.398, 13.727]]}, "run_times": ["melt and quench of 2 cells with the learned potential PET-MAD, 64 runs (159 atoms): 1,761 to 6,635 s each on 4 vCPUs (AMD EPYC, Intel Xeon).", "r²SCAN relaxation, 123 runs (159 atoms): 126 to 4,817 s each on 16 vCPUs (AMD EPYC, Intel Xeon).", "HSE06 single point, 4 runs (159 atoms): 655 to 1,001 s each on 16 vCPUs (Intel Xeon)."]}